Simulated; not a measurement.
{"formula": "Ni2NbAl", "space_group": "Fm-3m", "property": "relaxed structure and ground state", "method": {"name": "r²SCAN+D3", "program": "dft", "in_general": "The crystal is relaxed with density functional theory in a plane-wave PAW code, using r²SCAN+D3, with spin. That is r²SCAN, a meta-GGA functional, with the D3(BJ) correction for dispersion forces. DFT starts from a learned potential's guess (PET-MAD or PET-OMat) where that lies near the starting structure, and from the starting structure too where the guess goes far. A few collinear magnetic orders are tried wherever a moment survives, and the relaxation keeps the starting symmetry unless such an order lowers it. All this is at 0 K, for perfectly ordered crystals, without zero-point energy, spin–orbit coupling or a Hubbard U. D3 adds an attraction between pairs of atoms, whose strength goes by their elements and their numbers of neighbours. It is used with Becke–Johnson damping and without its three-body term. D4 has one, but its pair terms differ too, since they depend on charges and have other fitted numbers. In the binding between layers, chains or molecules, that difference outweighed the triples in about half of 38 crystals that we compared. For some elements the pairs' strength can change abruptly with the number of neighbours, which put steps of up to 75 meV per atom in the energies of their measured crystals as we scaled the cells. Such steps turned up with Cr, Mn, Fe, Co, Ni, Ge, Mo, Tc, Ru, Pd, In, Sn, W, Re, Tl and Pb, though seldom with some of them."}, "notes": ["The dispersion term of r²SCAN+D3 can change abruptly with an atom's number of neighbours. As we scaled measured crystals' cells, this put steps of up to 15 meV per atom in the energies of some with Ni. We didn't check this crystal or its elements' references for such a step. One could make its cell and energy wrong."], "values": {"volume_Å3_per_atom": 12.96, "density_g_per_cm3": 7.6, "formation_energy_eV_per_atom": -0.456, "band_gap_eV": 0.0, "magnetic_order": "none"}, "structure": {"cell": {"a": 5.918}, "sites": [["Ni", "8c", 0.25, 0.25, 0.25], ["Nb", "4a", 0, 0, 0], ["Al", "4b", 0.5, 0.5, 0.5]], "relaxed_in": "r²SCAN+D3", "starting_structure": "a calculated one from the Materials Project", "before_relaxation": {"space_group": "Fm-3m", "cell": {"a": 5.961}, "sites": [["Ni", "8c", 0.25, 0.25, 0.25], ["Nb", "4a", 0, 0, 0], ["Al", "4b", 0.5, 0.5, 0.5]]}}, "notes_on_the_results": {"notes": ["Relaxed Ni₂NbAl: space group Fm-3m, 4 atoms in the primitive cell, 12.96 Å³ per atom, 7.60 g/cm³", "Neighbours: Ni has 4 Al at 2.56 Å, 4 Nb at 2.56 Å and 6 Ni at 2.96 Å. Nb has 8 Ni at 2.56 Å and 6 Al at 2.96 Å. Al has 8 Ni at 2.56 Å and 6 Nb at 2.96 Å.", "Formation energy: −0.456 eV per atom, from ferromagnetic fcc Ni (space group Fm-3m), bcc Nb (space group Im-3m) and fcc Al (space group Fm-3m).", "Magnetism: no moments. No lower state came from starting with parallel or opposed spins.", "Band gap (r²SCAN+D3): none, so it is a metal. The density of states at the Fermi level, averaged over about 0.1 eV, is 0.54 per eV per atom."]}, "run_times": {"this_calculation": ["r²SCAN+D3 single point, 16 runs: from 4 s (4 atoms, 9×9×9 k-mesh, light settings) to 11 s (8 atoms, 432 k-points, spin-polarised, light settings) on 4 vCPUs (AMD EPYC), summing to 1.8 min.", "r²SCAN+D3 relaxation, 2 runs (4 atoms, 5 steps): 5 s (9×9×9 k-mesh) and 10 s (16×16×16 k-mesh) on 4 vCPUs (AMD EPYC).", "r²SCAN+D3 single point with band energies (4 atoms, 1,024 k-points, bands at 145 k-points): 6 s on 4 vCPUs (AMD EPYC).", "s-dftd3, D3 dispersion energies at several volumes (4 atoms): 1 s on 4 vCPUs (AMD EPYC).", "Together these used 8.5 vCPU-minutes."]}}